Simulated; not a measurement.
{"formula": "K2Tl3AgBr6", "space_group": "C2/m", "property": "band gap", "method": {"name": "HSE06, without phonons or spin–orbit coupling, but for the values that name the coupling", "program": "dft", "known_error": "In our tests on 80 compounds of Cu or Ag, HSE06 missed the measured gap by 0.35 eV on average, and was usually too narrow."}, "notes": ["HSE06's band edges were sought on its k-mesh, at points where the ground state's bands lie at or near their edges, and where its own levels pointed to a narrower gap. So a place that symmetry doesn't fix is usually taken from those bands, and is only rough.", "The change that spin–orbit coupling makes to the gap is from HSE06 made self-consistent with it.", "In our tests on five halides of Tl or Pb, HSE06's gap with the coupling was 0.4 to 1.0 eV narrower than the measured one.", "Coordinates of k are in the reciprocal axes of the conventional cell."], "values": {"band_gap_eV": 3.48, "gap_type": "indirect", "valence_top_at": "near k = (0.01, 0.57, 0.49)", "conduction_bottom_at": "zone-boundary point k = (0, 0, 0.5)", "least_direct_gap_eV": 3.61, "least_direct_gap_at": "zone-boundary point k = (0, 0, 0.5)", "band_gap_with_spin_orbit_eV": 3.33, "least_direct_gap_with_spin_orbit_eV": 3.47}, "structure": {"cell": {"a": 7.822, "b": 13.319, "c": 8.021, "beta": 108.73}, "sites": [["K", "4g", 0, 0.1623, 0], ["Tl", "2c", 0, 0, 0.5], ["Tl", "4h", 0, 0.3232, 0.5], ["Ag", "2b", 0, 0.5, 0], ["Br", "4i", 0.2714, 0, 0.2501], ["Br", "8j", 0.2227, 0.3484, 0.2206]], "relaxed_in": "r²SCAN+rVV10", "starting_structure": "a calculated one from the Alexandria database"}, "ground_state": {"method": "r²SCAN+rVV10", "program": "dft", "energy_above_hull_meV_per_atom": 40, "band_gap_eV": 2.84, "band_gap_with_spin_orbit_eV": 2.69, "magnetic_order": "none"}, "notes_on_the_results": {"notes": ["At their nearest, the two edges' k-points lie 0.27 Å⁻¹ apart."]}, "run_times": {"this_property": ["HSE06 single point with band energies, 2 runs (12 atoms): 17 s (12 k-points, bands at 2 k-points) and 31 s (3×3×3 k-mesh, bands at 8 k-points) on 16 vCPUs (Intel Xeon).", "HSE06+SOC single point with band energies (12 atoms, 12 k-points, bands at 2 k-points): 85 s on 16 vCPUs (Intel Xeon).", "Together these used 35 vCPU-minutes."]}}